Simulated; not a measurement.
{"formula": "CrRhO4", "space_group": "Cmmm", "property": "Bader charges", "method": {"name": "r²SCAN+U (U = 1 eV on Cr), with Bader's analysis of the density", "program": "our DFT code", "known_error": "In our tests on over 100 crystals, our DFT code's and VASP's mean charges of an element differed by 0.01 e in the median, and by about 0.3 e at most, in perchlorates, where our DFT code's match a calculation with all the electrons."}, "notes": ["Sites are numbered by element in the order of the structure's list, and are given only where an element's atoms differ by 0.05 e or more.", "A Bader charge is not an oxidation state: in a salt it's usually smaller, and in an alloy it also counts how the atoms share the space.", "Our own script averages the atoms' charges, and gives any maximum of the density on a bond between two like atoms of a non-metal or metalloid to those atoms.", "Electrons between the atoms, as in an electride, count as an atom's unless the density has a maximum there.", "The remaining notes are on the crystal's structure and ground state.", "r²SCAN+U can choose the wrong magnetic order, or give one to a crystal that really has none."], "caution": "The crystal's structure or ground state is in some doubt; see the notes after the results.", "values": {"mean_charges_e": {"Cr": 2.05, "Rh": 1.74, "O": -0.95}, "charges_of_unlike_sites_e": {"O1": -0.99, "O2": -0.91}, "mean_basin_volumes_Å3": {"Cr": 7.0, "Rh": 10.4, "O": 10.6}}, "structure": {"cell": {"a": 6.296, "b": 6.311, "c": 3.011}, "sites": [["Cr", "2a", 0, 0, 0], ["Rh", "2c", 0.5, 0, 0.5], ["O", "4h", 0.1911, 0, 0.5], ["O", "4i", 0, 0.3003, 0]], "relaxed_in": "r²SCAN+U (U = 1 eV on Cr)", "starting_structure": "a calculated one, made by putting other elements into a structure from the Materials Project or the Crystallography Open Database and relaxing it with the learned potential PET-OMat"}, "ground_state": {"method": "r²SCAN+U", "program": "our DFT code", "energy_above_hull_meV_per_atom": 4, "magnetic_order": "ferrimagnetic"}, "notes_on_the_results": {"notes": ["The remaining notes are on the crystal's structure and ground state.", "The crystal comes out as a metal with its U, which suits insulators: a U favours moments, and an order of charges or orbitals that would open a gap can be missed.", "The ground state leaves out spin–orbit coupling, which is strong on Rh, and can change or remove the moments, and with them the order and any gap."]}, "run_times": {"this_property": ["Our DFT code, r²SCAN+U single point with Bader charges (6 atoms, 1,440 k-points, spin-polarised): 65 s on 4 vCPUs (AMD EPYC)."]}}